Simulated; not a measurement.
{"formula": "NaInMo2O8", "space_group": "P-1", "property": "orbital make-up of the electronic states", "method": {"name": "r²SCAN, with Löwdin's projections of the states", "program": "our DFT code", "known_error": "In our tests on 61 crystals, our DFT code and VASP agreed within 0.05 eV on a centre and 1 point on a share nine times in ten, but another choice of orbitals often changes a share by 10 to 60% of itself, and typically moves a centre by 0.1 eV, or by 0.3 for an early metal's d and 0.7 for a metal's p."}, "notes": ["Our DFT code projects the states on free atoms' orbitals, made orthogonal by Löwdin's method, and our own script averages over energy, so counts and shares are approximate.", "A shell's centre is the mean energy of the middle 80% of its filled states, over all its element's atoms, and its marks are the means around their 10% and 90% points. Its count includes its share of the bonds, so a formally empty shell has one too.", "What a shell has below the lowest energy that is counted, as in the 2s bands of N, O and F, is left out, so its count can be short.", "Energies are from the valence-band top, and states are counted down to −12 eV, or −17 for In 5s. A shell may have gaps between its marks, so its centre is a mean and needn't be a level. Weight in a distant band can pull a mark far out, and the centre too.", "The shares of the highest filled and the lowest empty state are means over any states that are degenerate with them. Those within 0.3 eV can differ, since a flatter band nearby can outweigh that state.", "The rest of the states lies in shells that aren't named, such as most elements' outer s, or in no orbital, as between the atoms. Most metals' empty p shells aren't projected on, so their neighbours' counts and shares take in part of that weight.", "These states are calculated without spin–orbit coupling, which would split In 5p.", "The remaining notes are on the crystal's structure and ground state.", "In a wide-gap oxide of Ti, V, Nb, Ta, Mo or W, the gap in r²SCAN is typically 0 to 15% below the measured edge of absorption, by our tests."], "structure": {"cell": {"a": 7.142, "b": 7.149, "c": 15, "alpha": 91.97, "beta": 92.95, "gamma": 99.13}, "sites": [["Na", "2i", 0.0225, 0.1698, 0.3618], ["Na", "2i", 0.4549, 0.813, 0.8683], ["In", "2i", 0.1733, 0.8083, 0.114], ["In", "2i", 0.3128, 0.2173, 0.5849], ["Mo", "2i", 0.0233, 0.2628, 0.1174], ["Mo", "2i", 0.1612, 0.7282, 0.3616], ["Mo", "2i", 0.3413, 0.2747, 0.8451], ["Mo", "2i", 0.4566, 0.7459, 0.6124], ["O", "2i", 0.0097, 0.1662, 0.5778], ["O", "2i", 0.0972, 0.7957, 0.788], ["O", "2i", 0.0862, 0.4896, 0.3461], ["O", "2i", 0.1229, 0.1796, 0.8899], ["O", "2i", 0.1297, 0.5053, 0.1245], ["O", "2i", 0.1551, 0.777, 0.9721], ["O", "2i", 0.1837, 0.8372, 0.2572], ["O", "2i", 0.203, 0.1165, 0.105], ["O", "2i", 0.298, 0.9172, 0.6027], ["O", "2i", 0.318, 0.2653, 0.7269], ["O", "2i", 0.3238, 0.1892, 0.4419], ["O", "2i", 0.3361, 0.518, 0.5759], ["O", "2i", 0.3867, 0.7652, 0.4214], ["O", "2i", 0.4016, 0.5045, 0.8845], ["O", "2i", 0.4766, 0.8573, 0.1171], ["O", "2i", 0.4749, 0.2607, 0.277]], "relaxed_in": "r²SCAN", "starting_structure": "a calculated one from the Materials Project"}, "values": {"filled_shells": {"In 5s": {"electrons_per_atom": 0.5, "centre_eV": -5.15, "lower_mark_eV": -5.5, "upper_mark_eV": -2.8}, "In 5p": {"electrons_per_atom": 0.7, "centre_eV": -3.51, "lower_mark_eV": -4.3, "upper_mark_eV": -1.2}, "Mo 4d": {"electrons_per_atom": 3.4, "centre_eV": -3.36, "lower_mark_eV": -4.4, "upper_mark_eV": -2.5}, "O 2p": {"electrons_per_atom": 4.8, "centre_eV": -1.71, "lower_mark_eV": -4.0, "upper_mark_eV": -0.3}}, "shares_within_0.3_eV_of_the_valence_band_top_percent": {"O 2p": 98, "the rest": 2}, "shares_within_0.3_eV_of_the_conduction_band_bottom_percent": {"Mo 4d": 51, "O 2p": 27, "In 5s": 12, "In 5p": 1, "the rest": 9}, "shares_of_the_highest_filled_state_percent": {"O 2p": 98, "the rest": 2}, "shares_of_the_lowest_empty_state_percent": {"Mo 4d": 50, "O 2p": 27, "In 5s": 14, "In 5p": 1, "the rest": 8}}, "ground_state": {"method": "r²SCAN", "program": "our DFT code", "energy_above_hull_meV_per_atom": 0, "magnetic_order": "none"}, "run_times": {"this_property": ["Our DFT code, r²SCAN single point with density of states (48 atoms, 48 k-points, 256-point k-mesh for the density of states): 7.5 min on 16 vCPUs (Intel Xeon)."]}}